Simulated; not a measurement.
{"formula": "NiCr2Se4", "space_group": "C2/m", "property": "Bader charges", "method": {"name": "r²SCAN, with Bader's analysis of the density", "program": "our DFT code", "known_error": "In our tests on over 100 crystals, our DFT code's and VASP's mean charges of an element differed by 0.01 e in the median, and by about 0.3 e at most, in perchlorates, where our DFT code's match a calculation with all the electrons."}, "notes": ["Sites are numbered by element in the order of the structure's list, and are given only where an element's atoms differ by 0.05 e or more.", "A Bader charge is not an oxidation state: in a salt it's usually smaller, and in an alloy it also counts how the atoms share the space.", "Our own script averages the atoms' charges, and gives any maximum of the density on a bond between two like atoms of a non-metal or metalloid to those atoms.", "The remaining notes are on the crystal's structure and ground state.", "r²SCAN's large moments can open a gap in a chalcogenide or pnictide of Fe, Co or Ni that is really a metal, as FeSe is, though a real gap may also be over twice as wide.", "r²SCAN can choose the wrong magnetic order, or give one to a crystal that really has none."], "structure": {"cell": {"a": 13.06, "b": 3.639, "c": 6.237, "beta": 117.44}, "sites": [["Ni", "2a", 0, 0, 0], ["Cr", "4i", 0.2597, 0, 0.2793], ["Se", "4i", 0.1196, 0, 0.4489], ["Se", "4i", 0.3672, 0, 0.0248]], "relaxed_in": "r²SCAN", "starting_structure": "a calculated one from the Materials Project"}, "values": {"mean_charges_e": {"Ni": 0.7, "Cr": 1.24, "Se": -0.8}, "charges_of_unlike_sites_e": {"Se1": -0.77, "Se2": -0.82}, "mean_basin_volumes_Å3": {"Ni": 11.3, "Cr": 10.5, "Se": 24.8}}, "ground_state": {"method": "r²SCAN", "program": "our DFT code", "energy_above_hull_meV_per_atom": 4, "magnetic_order": "antiferromagnetic"}, "run_times": {"this_property": ["Our DFT code, r²SCAN single point with Bader charges (14 atoms, 384 k-points, spin-polarised): 46 s on 16 vCPUs (AMD EPYC)."]}}